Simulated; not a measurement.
{"formula": "Hf2ZrBi", "space_group": "P4/mmm", "property": "orbital make-up of the electronic states", "method": {"name": "r²SCAN, with Löwdin's projections of the states", "program": "our DFT code", "known_error": "In our tests on 61 crystals, our DFT code and VASP agreed within 0.05 eV on a centre and 1 point on a share nine times in ten, but another choice of orbitals often changes a share by 10 to 60% of itself, and typically moves a centre by 0.1 eV, or by 0.3 for an early metal's d and 0.7 for a metal's p."}, "notes": ["Our DFT code projects the states on free atoms' orbitals, made orthogonal by Löwdin's method, and our own script averages over energy, so counts and shares are approximate.", "A shell's centre is the mean energy of the middle 80% of its filled states, over all its element's atoms, and its marks are the means around their 10% and 90% points. Its count includes its share of the bonds, so a formally empty shell has one too.", "Energies are from the Fermi level, and states are counted down to −17 eV. A shell may have gaps between its marks, so its centre is a mean and needn't be a level. Weight in a distant band can pull a mark far out, and the centre too.", "Densities of states are of both spins, and are converged to about 5%, except beside narrow peaks and in dips. Those at the Fermi level are averaged over about 0.1 eV, so beside a steep edge they take in its tail.", "The rest of the states lies in shells that aren't named, such as most elements' outer s, or in no orbital, as between the atoms. Most metals' empty p shells aren't projected on, so their neighbours' counts and shares take in part of that weight.", "These states are calculated without spin–orbit coupling, which would split Bi 6p and Hf 5d."], "values": {"filled_shells": {"Hf 5d": {"electrons_per_atom": 3.0, "centre_eV": -1.57, "lower_mark_eV": -5.0, "upper_mark_eV": -0.2}, "Zr 4d": {"electrons_per_atom": 3.2, "centre_eV": -1.17, "lower_mark_eV": -3.1, "upper_mark_eV": -0.2}, "Bi 6s": {"electrons_per_atom": 1.6, "centre_eV": -11.78, "lower_mark_eV": -12.6, "upper_mark_eV": -8.9}, "Bi 6p": {"electrons_per_atom": 3.6, "centre_eV": -3.53, "lower_mark_eV": -5.6, "upper_mark_eV": -1.2}}, "states_at_the_fermi_level_per_eV_per_atom": 0.96, "mean_states_per_eV_per_atom_in_ranges_from_the_fermi_level": {"−1.5 to 0 eV": 1.09, "−0.3 to 0 eV": 1.27, "0 to 0.3 eV": 0.76, "0 to 1.5 eV": 0.63}, "shares_at_the_fermi_level_percent": {"Hf 5d": 54, "Zr 4d": 36, "Bi 6p": 3, "the rest": 7}, "states_at_the_fermi_level_per_eV_per_atom_of_its_element": {"Hf 5d": 1.03, "Zr 4d": 1.38, "Bi 6s": 0.016, "Bi 6p": 0.11}}, "structure": {"cell": {"a": 3.747, "c": 6.512}, "sites": [["Hf", "2g", 0, 0, 0.25], ["Zr", "1c", 0.5, 0.5, 0], ["Bi", "1d", 0.5, 0.5, 0.5]], "relaxed_in": "r²SCAN", "starting_structure": "a calculated one from the Alexandria database"}, "ground_state": {"method": "r²SCAN", "program": "our DFT code", "energy_above_hull_meV_per_atom": 96, "magnetic_order": "none"}, "notes_on_the_results": {"notes": ["Within 1.5 eV of the Fermi level the density of states, per eV and atom and averaged over about 0.1 eV, is highest (1.35) at −0.20 eV. It stays above half of that from −1.73 to +0.53 eV, which reaches beyond those 1.5 eV. Within 1.5 eV of the Fermi level it is lowest (0.38) at +0.85 eV.", "The remaining notes are on the crystal's structure and ground state.", "The crystal lies 96 meV per atom above another structure of this formula, one built by analogy with a form of ZrTi₂Bi, in space group Cmcm."]}, "run_times": {"this_property": ["Our DFT code, r²SCAN single point with density of states (4 atoms, 600 k-points, 3,240-point k-mesh for the density of states): 53 s on 4 vCPUs (Intel Xeon)."]}}